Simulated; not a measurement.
{"formula": "MnFeIr2", "space_group": "P4/mmm", "property": "plasma frequency and Fermi velocity", "method": {"name": "r²SCAN", "program": "The DFT code and BoltzTraP2 26.3.1", "known_error": "In our tests on 28 metals, its plasma frequencies missed the measured ones by 13% in the median and were mostly too high, most of all in the magnets Fe and FeSn, at 1.7 and 2.6 times the measured."}, "notes": ["BoltzTraP2 interpolated the bands from 336 irreducible k-points. The sums over the Fermi surface are at 300 K, without spin–orbit coupling. The plasma frequency is Drude's, unscreened. All electrons are taken to have one mean free path λ, which isn't calculated. Correlations that make electrons heavier are left out.", "These are the figures of the magnetic order that is given, and can change much with that order.", "The remaining notes are on the crystal's structure and ground state.", "r²SCAN puts the magnetic metals Cr, Fe and Co too low in energy beside many of their compounds, so one that has been made can seem unstable, most of all where that element is among its competing phases.", "r²SCAN can give a metal moments that are too large, or that the real one lacks, and can choose the wrong order."], "values": {"plasma_frequency_eV": 4.5, "rms_fermi_velocity_1e5_m_per_s": 5.01, "resistivity_times_mean_free_path_1e-16_ohm_m2": 13.3, "lowest_plasma_frequency_eV": 3.92, "highest_plasma_frequency_eV": 4.76, "resistivity_times_mean_free_path_along_best_axis_1e-16_ohm_m2": 11.9, "resistivity_times_mean_free_path_along_worst_axis_1e-16_ohm_m2": 17.3, "spin_polarisation_of_current_percent": -44}, "structure": {"cell": {"a": 3.908, "c": 3.54}, "sites": [["Mn", "1a", 0, 0, 0], ["Fe", "1c", 0.5, 0.5, 0], ["Ir", "2e", 0, 0.5, 0.5]], "relaxed_in": "r²SCAN", "starting_structure": "a calculated one from the Alexandria database"}, "ground_state": {"method": "r²SCAN", "program": "dft", "energy_above_hull_meV_per_atom": 43, "magnetic_order": "ferrimagnetic"}, "notes_on_the_results": {"notes": ["The plasma frequency is 4.76 eV in the ab plane and 3.92 along c, with a root mean square of 4.50.", "The resistivity times λ is 11.9 × 10⁻¹⁶ Ω m² in the ab plane and 17.3 along c, with a harmonic mean of 13.3.", "The mean plasma frequency is 2.37 eV for the majority spin and 3.82 eV for the minority spin, which add in squares. In these sums the two spins have 0.13 and 0.29 states per eV and atom, with root-mean-square velocities of 4.78 and 5.11 × 10⁵ m/s. With one relaxation time, the current's spin polarisation is 44%, in favour of the minority spin."]}, "run_times": {"this_property": ["r²SCAN single point with band energies (4 atoms, 3,744 k-points, bands at 135 k-points, spin-polarised): 24 s on 4 vCPUs (AMD EPYC).", "r²SCAN single point with band energies, 2 runs (4 atoms, 3,744 k-points, spin-polarised): 12 s (bands at 336 k-points) and 16 s (bands at 320 k-points) on 16 vCPUs.", "BoltzTraP2, band interpolation and Boltzmann transport, 2 runs (4 atoms, 15 bands): 13 s (135 irreducible k-points) and 22 s (336 irreducible k-points) on 4 vCPUs (AMD EPYC).", "Together these used 11 vCPU-minutes."]}}